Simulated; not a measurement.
{"formula": "C6H16Br4N2Pb", "space_group": "P2_1/c", "property": "refractive index and optical absorption", "method": {"name": "r²SCAN with spin–orbit coupling, by independent particles, with the shift that would give HSE06's gap without the coupling, and without excitons, local fields or phonons", "program": "dft", "known_error": "In our tests it missed 15 measured gaps of compounds of Tl, Pb or Bi by 0.4 eV on average, mostly too low, and eight refractive indices were 4% too high."}, "notes": ["Each transition is smeared by 0.1 eV, which limits how well an onset is placed.", "Local fields would lower the index and the absorption most for light polarised perpendicular to its layers. In our tests on four layered semiconductors, that index less the one within the layers was 0.2 to 0.6 too high, so a large birefringence may be half the real one, and a small one many times too small or of the wrong sign.", "If this is a halide perovskite, its gap with the coupling is far too narrow: in our tests by 0.5 eV with germanium, and in static cubic cells by 1.1 to 2.1 with tin and 1.5 with lead.", "The remaining notes are on the crystal's structure and ground state.", "Without spin–orbit coupling, the gap in r²SCAN+rVV10 of a halide of Tl or Pb is typically about 10% too narrow.", "With spin–orbit coupling a gap in r²SCAN+rVV10 is usually too narrow, so it needn't be nearer the real one than the gap without."], "values": {"refractive_index_at_long_wavelengths": 1.84, "electronic_permittivity": 3.39, "refractive_index_at_589_nm": 1.94, "refractive_index_at_589_nm_by_polarisation": {"perpendicular to the bc plane": 1.88, "along b": 1.95, "along c": 1.98}, "birefringence_at_long_wavelengths": 0.054, "birefringence_at_589_nm": 0.096, "abbe_number": null, "onset_of_direct_absorption_at_1_per_μm_eV": 2.56, "onset_above_band_gap_eV": 0.0, "onset_of_direct_absorption_at_10_per_μm_eV": 3.53, "direct_absorption_at_589_nm_per_μm": 0, "efficiency_of_an_ideal_solar_cell_0.5_μm_thick_by_direct_absorption_percent": 10.8}, "structure": {"cell": {"a": 12.069, "b": 7.738, "c": 8.389, "beta": 105.53}, "sites": [["N", "4e", 0.2146, 0.0053, 0.6688], ["H", "4e", 0.1426, 0.5479, 0.0897], ["H", "4e", 0.2023, 0.4792, 0.2853], ["H", "4e", 0.2245, 0.1288, 0.6259], ["H", "4e", 0.3055, 0.732, 0.2195], ["H", "4e", 0.3503, 0.0245, 0.4593], ["H", "4e", 0.4185, 0.6864, 0.0113], ["H", "4e", 0.4297, 0.1235, 0.7529], ["H", "4e", 0.5022, 0.5836, 0.3087], ["Pb", "2a", 0, 0, 0], ["C", "4e", 0.3164, 0.6021, 0.1785], ["C", "4e", 0.3817, 0.5731, 0.0531], ["C", "4e", 0.4305, 0.5143, 0.2295], ["Br", "4e", 0.0513, 0.6837, 0.827], ["Br", "4e", 0.2512, 0.0879, 0.0683]], "relaxed_in": "r²SCAN+rVV10", "starting_structure": "a measured one from the Crystallography Open Database"}, "ground_state": {"method": "r²SCAN+rVV10", "program": "dft", "energy_above_hull_meV_per_atom": 137, "magnetic_order": "none"}, "notes_on_the_results": {"notes": ["Every transition is moved up by 0.34 eV, which without the coupling would make the least direct gap 3.31 eV, as in HSE06. The coupling narrows r²SCAN's least direct gap by 0.75 eV, to 2.22 eV, which the shift makes 2.56 eV. It narrows r²SCAN's band gap by 0.75 eV, and the same change turns the 3.31 eV in HSE06 into 2.56 eV.", "Some polarisation reaches 1 per μm at 2.56 eV, and at 3.18 eV all of them do, a spread of 0.61 eV. The first polarisation lies along b and the last perpendicular to the bc plane, 90° apart.", "Up to 10 eV, the mean ε₂, smoothed, has 5 peaks, of which the lowest in energy and the most prominent are 0.58 at 2.8 eV, 2.3 at 4.6 eV, 2.1 at 5.3 eV and 2.2 at 6.2 eV.", "The mean index rises by 0.1446 from 656 to 486 nm, for an Abbe number of 6.5, which doesn't count, since the crystal absorbs at or near those wavelengths.", "Sunlight (AM1.5G) offers 5.5 mA/cm² above the band gap of 2.56 eV, of which a film 500 nm thick on a mirror, with no reflection at its front, absorbs 5.2. With only the radiative loss of a perfect absorber with that gap, a film's efficiency would be 10.8%.", "Without the coupling, by the same functional and shift, absorption would reach 1 per μm at 3.31 eV, which is at its band gap of 3.31 eV; the spread between polarisations would be 0.90 eV; the index at 589 nm would be 1.87; the Abbe number would be 16.8; a film's efficiency would be 2.0%."]}, "run_times": {"this_property": ["r²SCAN single point, 2 runs (58 atoms): 8 s (12 k-points) and 20 s (60 k-points) on 16 vCPUs (AMD EPYC).", "r²SCAN single point with band energies, 2 runs (58 atoms, 12 k-points): 11 s (bands at 18 k-points) and 22 s (bands at 59 k-points) on 16 vCPUs (AMD EPYC).", "HSE06 single point with band energies (58 atoms, 12 k-points, bands at 3 k-points): 32 s on 32 vCPUs (AMD EPYC).", "r²SCAN+SOC single point with band energies (58 atoms, 12 k-points, with a search for the band edges over many further k-points): 43 s on 16 vCPUs (AMD EPYC).", "r²SCAN+SOC single point with independent-particle optics (58 atoms, 24 k-points, 192-point k-mesh for the optics, 330 empty bands): 56 min on 32 vCPUs (AMD EPYC).", "r²SCAN single point with independent-particle optics, 2 runs (58 atoms, 24 k-points, 165 empty bands): 4.1 min (192-point k-mesh for the optics) and 10 min on 16 vCPUs (AMD EPYC).", "Together these used 35 vCPU-hours."]}}